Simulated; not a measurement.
{"formula": "Y3Au4In7", "space_group": "C2/m", "property": "electric field gradients and quadrupole couplings", "method": {"name": "r²SCAN", "program": "dft", "known_error": "These runs use's own PAW data, which differ from the ground state's."}, "notes": ["The gradients are for atoms at rest. Vzz is the tensor's principal value of largest size. A coupling is the size of eQVzz/h, for the isotope's tabulated quadrupole moment Q (Stone, IAEA, INDC(NDS)-0833, 2021). A site's number counts its element's sites in the structure's order.", "Spin–orbit coupling is left out, which can move the gradients at and beside Au and In. In our tests it moved some heavy elements' by next to nothing, and Bi's in Bi₂Se₃ by over half."], "caution": "Some of these results are doubtful; see the notes after them.", "structure": {"cell": {"a": 17.129, "b": 4.432, "c": 10.61, "beta": 127.47}, "sites": [["Y", "2a", 0, 0, 0], ["Y", "4i", 0.3079, 0, 0.3003], ["Au", "4i", 0.1269, 0, 0.838], ["Au", "4i", 0.3519, 0, 0.7498], ["In", "2c", 0, 0, 0.5], ["In", "4i", 0.1666, 0, 0.4356], ["In", "4i", 0.3264, 0, 0.9746], ["In", "4i", 0.4908, 0, 0.6971]], "relaxed_in": "r²SCAN", "starting_structure": "a guess, made by putting other elements into a known structure and scaling its cell"}, "values": {"sites": {"Y1": {"Vzz_1e21_V_per_m2": 4.73, "asymmetry": 0.1}, "Y2": {"Vzz_1e21_V_per_m2": 3.6, "asymmetry": 0.68}, "Au1": {"Vzz_1e21_V_per_m2": 13.3, "asymmetry": 0.36, "Vzz_axis": "at 67° to its shortest bond (to In)", "isotope": "197Au", "quadrupole_coupling_size_MHz": 176, "highest_NQR_line_MHz": 89.7}, "Au2": {"Vzz_1e21_V_per_m2": 2.44, "asymmetry": 0.12, "Vzz_axis": "at 35° to its shortest bond (to In)", "isotope": "197Au", "quadrupole_coupling_size_MHz": 32.2, "highest_NQR_line_MHz": 16.1}, "In1": {"Vzz_1e21_V_per_m2": -9.82, "asymmetry": 0.7, "isotope": "115In", "quadrupole_coupling_size_MHz": 183, "highest_NQR_line_MHz": 29.3}, "In2": {"Vzz_1e21_V_per_m2": 11.7, "asymmetry": 0.95, "isotope": "115In", "quadrupole_coupling_size_MHz": 218, "highest_NQR_line_MHz": 33.4}, "In3": {"Vzz_1e21_V_per_m2": 4.64, "asymmetry": 0.18, "isotope": "115In", "quadrupole_coupling_size_MHz": 86.5, "highest_NQR_line_MHz": 14.4}, "In4": {"Vzz_1e21_V_per_m2": 4.71, "asymmetry": 0.88, "isotope": "115In", "quadrupole_coupling_size_MHz": 87.9, "highest_NQR_line_MHz": 13.7}}}, "ground_state": {"method": "r²SCAN", "program": "dft", "energy_above_hull_meV_per_atom": 37, "magnetic_order": "none"}, "notes_on_the_results": {"notes": ["At Au2, a coarser mesh of k-points changes the gradient by 8%.", "By Löwdin's projections in the DFT code, Au1's d orbitals hold 9.60 electrons, and dxy + dx²−y² − (dxz + dyz)/2 − dz² is −0.01, with z along the axis of Vzz; Au2's d orbitals hold 9.60 electrons, and dxy + dx²−y² − (dxz + dyz)/2 − dz² is −0.01, with z along the axis of Vzz. These counts move charge from anions to cations, so they compare only between sites with like neighbours, and to about 0.03 electron. A positive imbalance makes Vzz more positive, but uneven p orbitals, which aren't counted, often outweigh it.", "The gradient at Au1 and Au2 is less sure than the known error says. Those of linear gold(I) were 11 to 38% too small, and those of square-planar gold(III) up to 1.9 mm/s off, most of all where the measured one is near zero.", "At Y1, Y2, In1, In2, In3 and In4, a coarser mesh of k-points may change the gradient by up to a quarter, or by 0.04 × 10²¹ V/m² where it is small.", "Where the asymmetry is near 1, Vzz's sign and axis say little."]}, "run_times": {"this_property": ["r²SCAN single point with electric field gradients (14 atoms, 648 k-points): 32 s on 16 vCPUs (Intel Xeon).", "r²SCAN single point with electric field gradients on a coarser k-mesh as a check (14 atoms, 288 k-points): 67 s on 4 vCPUs (Intel Xeon).", "r²SCAN single point (14 atoms, 288 k-points): 15 s on 16 vCPUs (AMD EPYC).", "Together these used 17 vCPU-minutes."]}}